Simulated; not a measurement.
{"formula": "Zr3Al", "space_group": "Pm-3m", "property": "relaxed structure and ground state", "method": {"name": "rev-vdW-DF2", "program": "VASP 6.6.1", "in_general": "The crystal is relaxed with density functional theory in VASP, a plane-wave PAW code, using rev-vdW-DF2, a nonlocal van der Waals functional, with spin. DFT starts from a learned potential's guess (PET-MAD or PET-OMat) where that lies near the starting structure, and from the starting structure too where the guess goes far. A few collinear magnetic orders are tried wherever a moment survives, and the relaxation keeps the starting symmetry unless such an order lowers it. All this is at 0 K, for perfectly ordered crystals, without zero-point energy, spin–orbit coupling or a Hubbard U. VASP gives the energies, forces and stresses, and our own optimiser moves the atoms and the cell, with the stress corrected for the finite cutoff."}, "values": {"volume_Å3_per_atom": 20.65, "density_g_per_cm3": 6.04, "formation_energy_eV_per_atom": -0.313, "band_gap_eV": 0.0, "magnetic_order": "none"}, "structure": {"cell": {"a": 4.355}, "sites": [["Zr", "3c", 0, 0.5, 0.5], ["Al", "1a", 0, 0, 0]], "relaxed_in": "rev-vdW-DF2", "starting_structure": "a calculated one from the Materials Project", "before_relaxation": {"space_group": "Pm-3m", "cell": {"a": 4.377}, "sites": [["Zr", "3c", 0, 0.5, 0.5], ["Al", "1a", 0, 0, 0]]}}, "notes_on_the_results": {"notes": ["Relaxed Zr₃Al: space group Pm-3m, 4 atoms in the primitive cell, 20.65 Å³ per atom, 6.04 g/cm³", "Neighbours: Zr has 8 Zr at 3.08 Å and 4 Al at 3.08 Å [cuboctahedron]. Al has 12 Zr at 3.08 Å [cuboctahedron].", "Formation energy: −0.313 eV per atom, from hcp Zr (space group P6_3/mmc) and fcc Al (space group Fm-3m).", "Magnetism: no moments. No lower state came from starting with parallel or opposed spins.", "Band gap (rev-vdW-DF2): none, so it is a metal. The density of states at the Fermi level, averaged over about 0.1 eV, is 0.67 per eV per atom."]}, "run_times": {"this_calculation": ["VASP, rev-vdW-DF2 single point, 8 runs (light settings): from 18 s (4 atoms, 250 k-points) to 83 s (8 atoms, 216 k-points, spin-polarised) on 16 vCPUs, summing to 5.1 min.", "The learned potential PET-OMat, finite-difference Hessian to precondition DFT's relaxation, 2 runs (4 atoms): 10 to 11 s each on 4 vCPUs (AMD EPYC).", "VASP, rev-vdW-DF2 relaxation, 2 runs (4 atoms, 3 steps): 48 s (256 k-points) and 86 s (1,372 k-points) on 16 vCPUs (Intel Xeon).", "VASP, rev-vdW-DF2 single point with band energies (4 atoms, 9×9×9 k-mesh, bands at 68 k-points): 31 s on 16 vCPUs (Intel Xeon).", "Together these used 2.1 vCPU-hours."]}}